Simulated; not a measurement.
{"material": "CuZn(110) on GaPO₄(01−12) (berlinite structure)", "family": "metal films on oxides and halides", "design": {"metal": "CuZn(110)", "substrate": "GaPO4(01-12)"}, "interface": "CuZn(110) on GaPO₄(01−12) (berlinite structure)", "metal_structure": "caesium chloride", "model": "A clean film on a clean face, at 0 K. It is strained to a common cell with at least six of its atoms to a layer, and never to a smaller one or a multiple of that, even where the two lattices match, so it usually meets the face at many different sites. The work of adhesion is the work to part them, or twice the metal's surface energy if that is less. The contact angle follows from it by the Young–Dupré equation.", "method": "r²SCAN+rVV10 with PAW at 450 eV, in the DFT code. The learned potential PET-MAD searched for the face's reconstruction and the film's placing, and DFT relaxed the lowest that it found, with the ceramic's lower half held and the film's outer layers rigid. There is no dipole correction. Each material's crystal and surface energy, and an insulator's band edges, were calculated once beforehand, and aren't among this design's timed runs.", "check_against_measurements": {"summary": "The work of adhesion was compared with published wetting, mostly read at second hand (Harding 1970, Ogino 1973, Li 1992, Gladkikh 2015, and others). Nearly all is of liquid drops, whose works were divided by 0.78, the median ratio of the liquids' measured tensions to the calculated surface energies. On 46 pairs, changes were 0.73 J/m² off, against 0.84 for predicting none, but changes of substrate alone were no better than predicting none, and Fe, Co and Ni on silica came out about 1 J/m² too low. So the least change is supported only for a change of metal. A single contact angle, fitted to all pairs, does better, at 0.60. Pairs that reacted in the laboratory were left out, though some are allowed here, such as Ti on MgO. The angle was not scored, and the height and the barrier are unchecked. Three pairs that were found later, on Y₂O₃ and BaTiO₃, were missed by 0.4 to 0.6 J/m², and leave those figures nearly as they are. Only 16 of the listed crystals were compared, so the rest are unchecked, as are films of Sb, Bi and compounds.", "properties": {"work of adhesion": {"bar": "missed, with an error in a change of 0.73 J/m² where at most 0.45 was allowed, and 73% of signs right where 80% were needed", "least_change_taken_as_resolved": "0.8 J/m²"}}, "failed": {"a work of adhesion's change between two substrates": "an error in a change of 0.68 J/m², against a bar of 0.45 and 0.60 for predicting no change"}}, "known_limit": "The work to part is the strained film's, while the metal's surface energy is the unstrained one. The contact angle, the cap on the work of adhesion and any interface energy therefore mix the two, and may be biased where the strain changes the film's area by over 5%, as it does in this cell. The size of that bias wasn't calculated.", "warnings": ["The film is perfectly ordered, and none of its elements is let gather at a face. Its contact angle is only formal."], "caution": "Some of these results are doubtful; see the notes after them.", "work_of_adhesion_J_per_m2": 0.64, "work_to_part_J_per_m2": 0.64, "work_to_part_before_sides_relax_J_per_m2": 1.47, "work_to_part_by_PET_MAD_J_per_m2": 0.53, "given_back_as_sides_relax_J_per_m2": {"film": 0.07, "ceramic": 0.76}, "contact_angle_degrees": 127, "metal_surface_energy_J_per_m2": 1.61, "ceramic_surface_energy_mean_of_both_faces_J_per_m2": 1.03, "first_layer_above_highest_ceramic_atom_angstrom": 2.02, "first_layer_to_nearest_ceramic_atom": {"Cu–O": {"least_angstrom": 2.83, "mean_angstrom": 3.35, "film_atoms": 6, "film_atoms_near_the_least": 2, "near_means_within_angstrom": 0.35}, "Cu–Ga": {"least_angstrom": 2.62, "mean_angstrom": 3.97, "film_atoms": 6, "film_atoms_near_the_least": 1, "near_means_within_angstrom": 0.35}, "Cu–P": {"least_angstrom": 3.85, "mean_angstrom": 4.13, "film_atoms": 6, "film_atoms_near_the_least": 4, "near_means_within_angstrom": 0.35}, "Zn–O": {"least_angstrom": 2.09, "mean_angstrom": 2.78, "film_atoms": 6, "film_atoms_near_the_least": 3, "near_means_within_angstrom": 0.35}, "Zn–Ga": {"least_angstrom": 2.75, "mean_angstrom": 3.62, "film_atoms": 6, "film_atoms_near_the_least": 2, "near_means_within_angstrom": 0.35}, "Zn–P": {"least_angstrom": 3.01, "mean_angstrom": 3.75, "film_atoms": 6, "film_atoms_near_the_least": 2, "near_means_within_angstrom": 0.35}}, "in_the_top_angstrom_of_a_cell_of_the_bare_face": "5 O", "area_angstrom2": 67.1, "film_principal_strains": [-0.0268, -0.0375], "angle_as_laid_between_film_shortest_in_plane_bond_and_face_shortest_repeat_degrees": 0.0, "k_mesh": [5, 2, 1], "electron_barrier_with_HSE06_edges_eV": 2.48, "ceramic_HSE06_gap_on_its_mesh_eV": 6.73, "barrier_range_over_the_middle_atoms_eV": 0.62, "barrier_definition": "The bulk's HSE06 conduction edge, lined up on the electrostatic potential at the slab's middle atoms, less the slab's r²SCAN+rVV10 Fermi level. The range is the span of those atoms' line-ups. That span is between single sites of a thin, relaxed slab, and isn't the mean's error. In 173 test designs the innermost atoms alone moved the mean by at most about 0.25 eV.", "bulk_HSE06_and_r2SCAN_edges_seconds_on_16_CPUs": 39, "crystals": ["GaPO₄ is indexed in P3121, with a = 4.845 Å, c = 11.027 Å, as DFT relaxed it. It started from the Crystallography Open Database's entry 1518035, which PET-MAD relaxed first.", "CuZn is indexed in Pm-3m, with a = 2.906 Å, as DFT relaxed it. It started from the Crystallography Open Database's entry 9008814, which PET-MAD relaxed first."], "structure_relaxed_by_PET_MAD": {"cell_angstrom": [[4.845, 0.0, 0.0], [0.0, 13.857, 0.0], [0.0, 0.0, 28.584]], "elements": ["O", "O", "O", "O", "Ga", "P", "O", "O", "Ga", "P", "O", "O", "P", "Ga", "O", "O", "O", "O", "O", "O", "O", "O", "Ga", "P", "O", "O", "Ga", "P", "O", "O", "P", "Ga", "O", "O", "O", "O", "O", "O", "O", "O", "Ga", "P", "O", "O", "Ga", "P", "O", "O", "P", "Ga", "O", "O", "O", "O", "Zn", "Zn", "Zn", "Zn", "Zn", "Zn", "Cu", "Cu", "Cu", "Cu", "Cu", "Cu", "Zn", "Zn", "Zn", "Zn", "Zn", "Zn", "Cu", "Cu", "Cu", "Cu", "Cu", "Cu", "Zn", "Zn", "Zn", "Zn", "Zn", "Zn", "Cu", "Cu", "Cu", "Cu", "Cu", "Cu", "Zn", "Zn", "Zn", "Zn", "Zn", "Zn", "Cu", "Cu", "Cu", "Cu", "Cu", "Cu"], "positions_angstrom": [[3.423, 12.635, 5.5], [2.491, 5.379, 5.709], [3.351, 7.735, 6.13], [0.711, 1.066, 6.092], [3.597, 4.092, 6.609], [2.58, 11.627, 6.325], [2.189, 10.275, 5.687], [2.703, 2.506, 6.592], [4.74, 13.369, 6.599], [2.809, 6.449, 6.788], [3.576, 11.097, 7.419], [0.46, 3.511, 6.568], [1.225, 2.236, 6.932], [3.256, 9.304, 7.031], [1.346, 12.3, 6.93], [3.885, 5.675, 7.597], [1.622, 6.862, 7.692], [3.688, 13.845, 8.04], [1.105, 1.915, 8.437], [3.729, 8.66, 8.71], [0.649, 10.251, 9.437], [3.189, 3.619, 9.442], [1.326, 6.473, 9.5], [3.752, 13.405, 9.506], [3.016, 12.082, 9.761], [0.376, 4.962, 9.894], [2.193, 2.157, 9.899], [4.608, 9.086, 9.899], [0.376, 13.209, 9.904], [2.992, 6.071, 10.17], [3.763, 4.767, 10.304], [1.33, 11.713, 10.301], [3.158, 0.682, 10.357], [0.677, 7.941, 10.326], [3.701, 9.442, 11.095], [1.263, 2.434, 11.481], [3.724, 4.338, 11.813], [1.385, 11.294, 12.105], [3.226, 12.769, 13.036], [1.073, 6.143, 12.095], [3.727, 8.892, 12.82], [1.41, 1.972, 12.951], [0.584, 0.733, 13.285], [2.82, 7.386, 13.426], [0.311, 4.66, 12.902], [2.272, 11.613, 13.309], [2.868, 1.757, 13.344], [0.576, 8.39, 13.317], [1.326, 7.055, 13.32], [3.789, 0.329, 14.148], [0.89, 3.21, 13.782], [3.09, 10.336, 13.724], [1.417, 11.845, 14.574], [0.79, 6.061, 14.405], [4.068, 1.745, 16.524], [5.72, -0.676, 16.091], [7.231, 3.902, 16.647], [3.974, 8.545, 16.611], [5.635, 6.298, 16.431], [7.255, 10.695, 16.042], [6.48, 1.546, 16.956], [3.36, -0.584, 16.628], [4.794, 4.017, 16.977], [6.403, 8.605, 16.981], [3.216, 6.225, 16.995], [4.72, 10.862, 16.923], [5.698, 2.835, 18.968], [7.312, 0.362, 18.937], [3.984, 5.093, 19.036], [5.672, 9.82, 18.995], [7.296, 7.468, 18.998], [4.12, 12.108, 18.938], [4.886, 0.545, 18.822], [6.583, 11.994, 18.16], [3.266, 2.707, 18.841], [4.874, 7.429, 18.781], [6.395, 5.186, 18.734], [3.242, 9.79, 18.874], [4.079, 1.677, 21.029], [5.694, -0.632, 21.029], [7.309, 3.987, 21.029], [4.079, 8.606, 21.029], [5.694, 6.296, 21.029], [7.309, 10.915, 21.029], [6.502, 1.677, 21.029], [3.272, -0.632, 21.029], [4.887, 3.987, 21.029], [6.502, 8.606, 21.029], [3.272, 6.296, 21.029], [4.887, 10.915, 21.029], [5.694, 2.832, 23.084], [7.309, 0.523, 23.084], [4.079, 5.142, 23.084], [5.694, 9.76, 23.084], [7.309, 7.451, 23.084], [4.079, 12.07, 23.084], [4.887, 0.523, 23.084], [6.502, 12.07, 23.084], [3.272, 2.832, 23.084], [4.887, 7.451, 23.084], [6.502, 5.142, 23.084], [3.272, 9.76, 23.084]]}, "structure_relaxed_by_DFT": {"cell_angstrom": [[4.845, 0.0, 0.0], [0.0, 13.857, 0.0], [0.0, 0.0, 28.584]], "elements": ["O", "O", "O", "O", "Ga", "P", "O", "O", "Ga", "P", "O", "O", "P", "Ga", "O", "O", "O", "O", "O", "O", "O", "O", "Ga", "P", "O", "O", "Ga", "P", "O", "O", "P", "Ga", "O", "O", "O", "O", "O", "O", "O", "O", "Ga", "P", "O", "O", "Ga", "P", "O", "O", "P", "Ga", "O", "O", "O", "O", "Zn", "Zn", "Zn", "Zn", "Zn", "Zn", "Cu", "Cu", "Cu", "Cu", "Cu", "Cu", "Zn", "Zn", "Zn", "Zn", "Zn", "Zn", "Cu", "Cu", "Cu", "Cu", "Cu", "Cu", "Zn", "Zn", "Zn", "Zn", "Zn", "Zn", "Cu", "Cu", "Cu", "Cu", "Cu", "Cu", "Zn", "Zn", "Zn", "Zn", "Zn", "Zn", "Cu", "Cu", "Cu", "Cu", "Cu", "Cu"], "positions_angstrom": [[3.423, 12.635, 5.5], [2.491, 5.379, 5.709], [3.351, 7.735, 6.13], [0.711, 1.066, 6.092], [3.597, 4.092, 6.609], [2.58, 11.627, 6.325], [2.189, 10.275, 5.687], [2.703, 2.506, 6.592], [4.74, 13.369, 6.599], [2.809, 6.449, 6.788], [3.576, 11.097, 7.419], [0.46, 3.511, 6.568], [1.225, 2.236, 6.932], [3.256, 9.304, 7.031], [1.346, 12.3, 6.93], [3.885, 5.675, 7.597], [1.622, 6.862, 7.692], [3.688, 13.845, 8.04], [1.105, 1.915, 8.437], [3.729, 8.66, 8.71], [0.649, 10.251, 9.437], [3.189, 3.619, 9.442], [1.326, 6.473, 9.5], [3.752, 13.405, 9.506], [3.016, 12.082, 9.761], [0.376, 4.962, 9.894], [2.193, 2.157, 9.899], [4.608, 9.086, 9.899], [0.376, 13.209, 9.904], [3.002, 6.08, 10.133], [3.762, 4.772, 10.309], [1.328, 11.709, 10.335], [3.165, 0.689, 10.341], [0.696, 7.95, 10.298], [3.696, 9.424, 11.083], [1.199, 2.368, 11.428], [3.702, 4.363, 11.811], [1.35, 11.278, 12.116], [3.154, 12.793, 13.018], [1.092, 6.14, 12.036], [3.746, 8.917, 12.837], [1.349, 1.957, 12.918], [0.513, 0.739, 13.29], [2.842, 7.38, 13.362], [0.265, 4.716, 12.935], [2.242, 11.608, 13.328], [2.808, 1.736, 13.294], [0.615, 8.409, 13.232], [1.346, 7.068, 13.245], [3.713, 0.317, 14.173], [0.854, 3.22, 13.711], [3.124, 10.37, 13.69], [1.39, 11.824, 14.583], [0.78, 6.09, 14.335], [4.054, 1.773, 16.483], [5.707, -0.652, 16.17], [7.293, 3.952, 16.506], [3.989, 8.578, 16.549], [5.628, 6.328, 16.412], [7.278, 10.823, 16.223], [6.472, 1.642, 16.834], [3.323, -0.554, 16.608], [4.854, 4.024, 16.845], [6.415, 8.621, 16.864], [3.211, 6.263, 16.855], [4.793, 10.889, 16.829], [5.69, 2.851, 18.85], [7.33, 0.456, 18.82], [4.002, 5.124, 18.881], [5.631, 9.799, 18.876], [7.297, 7.476, 18.864], [4.066, 12.123, 18.818], [4.906, 0.536, 18.639], [6.506, 12.063, 18.324], [3.257, 2.78, 18.726], [4.871, 7.436, 18.687], [6.422, 5.185, 18.624], [3.201, 9.813, 18.702], [4.057, 1.688, 20.884], [5.672, -0.622, 20.884], [7.287, 3.997, 20.884], [4.057, 8.616, 20.884], [5.672, 6.307, 20.884], [7.287, 10.926, 20.884], [6.48, 1.688, 20.884], [3.25, -0.622, 20.884], [4.865, 3.997, 20.884], [6.48, 8.616, 20.884], [3.25, 6.307, 20.884], [4.865, 10.926, 20.884], [5.672, 2.842, 22.938], [7.287, 0.533, 22.938], [4.057, 5.152, 22.938], [5.672, 9.771, 22.938], [7.287, 7.461, 22.938], [4.057, 12.08, 22.938], [4.865, 0.533, 22.939], [6.48, 12.08, 22.939], [3.25, 2.842, 22.939], [4.865, 7.461, 22.939], [6.48, 5.152, 22.939], [3.25, 9.771, 22.939]]}, "notes_on_the_results": {"warnings": ["The ceramic's top, from which the height is taken, is at its highest O, and 0.22 Å above the bare face's. Of the atoms in its outer 1 Å, 1 of 5 O has risen by 0.49 Å, 1 of 1 Ga has risen by 1.03 Å and 1 of 5 O has sunk by 0.11 Å. The rest have kept their heights within 0.1 Å."]}, "run_times": ["search of a film's placings with PET-MAD (102 atoms): 212 s on 16 vCPUs (Intel Xeon).", "r²SCAN+rVV10 relaxation of a slab, 5 runs (48 to 102 atoms): 54 to 1,137 s each on 16 vCPUs (AMD EPYC, Intel Xeon).", "r²SCAN+rVV10 levels of a slab (102 atoms): 81 s on 16 vCPUs (AMD EPYC)."]}